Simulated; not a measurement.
{"formula": "K2Ba2US6", "space_group": "C2/m", "property": "spin–orbit splittings at the band edges", "method": {"name": "r²SCAN with spin–orbit coupling", "program": "dft", "known_error": "In our tests on 11 semiconductors with no atom heavier than tellurium, r²SCAN's split-off energies were typically 5% under the measured ones (in Carrier and Wei, arXiv:cond-mat/0403409), while its gaps are usually too narrow, and its spin splittings have had only one test against measurement (Sakano et al., arXiv:1205.3005)."}, "notes": ["The bands, and so the gap, were made self-consistent with spin–orbit coupling, with no atom moved.", "The crystal has an inversion, which with time reversal keeps every level twofold, so no band's spins are split.", "Coordinates of k are in the reciprocal axes of the conventional cell.", "The remaining notes are on the crystal's structure and ground state.", "The gap in r²SCAN+rVV10 is typically 20 to 30% too narrow, by our tests.", "With spin–orbit coupling a gap in r²SCAN+rVV10 is usually too narrow, so it needn't be nearer the real one than the gap without."], "values": {"r²SCAN_gap_without_the_coupling_eV": 1.21, "r²SCAN_gap_with_the_coupling_eV": 1.05, "valence_top_at": "zone-boundary point k = (0.5, 0.5, −0.5)", "conduction_bottom_at": "Γ", "valence_spin_splitting_meV": 0, "valence_spin_splitting_coefficient_α_eV_Å": 0, "conduction_spin_splitting_meV": 0, "conduction_spin_splitting_coefficient_α_eV_Å": 0}, "structure": {"cell": {"a": 7.754, "b": 12.764, "c": 7.568, "beta": 109.88}, "sites": [["K", "4g", 0, 0.1766, 0], ["Ba", "4h", 0, 0.3388, 0.5], ["U", "2c", 0, 0, 0.5], ["S", "4i", 0.198, 0, 0.2905], ["S", "8j", 0.2087, 0.1434, 0.7061]], "relaxed_in": "r²SCAN+rVV10", "starting_structure": "a calculated one from the Alexandria database"}, "ground_state": {"method": "r²SCAN+rVV10", "program": "dft", "energy_above_hull_meV_per_atom": 104, "magnetic_order": "none"}, "notes_on_the_results": {"notes": ["Without the coupling, neither edge is a threefold level that lies clear of the other bands, so no split-off energy is given."]}, "run_times": {"this_property": ["r²SCAN single point, 2 runs (11 atoms): 10 s (3×3×3 k-mesh) and 25 s (5×5×5 k-mesh) on 4 vCPUs (Intel Xeon).", "r²SCAN single point with band energies (11 atoms, 3×3×3 k-mesh, bands at 73 k-points): 9 s on 16 vCPUs (Intel Xeon).", "r²SCAN single point with band energies (11 atoms, 3×3×3 k-mesh, bands at 23 k-points): 15 s on 4 vCPUs (Intel Xeon).", "r²SCAN+SOC single point with band energies (11 atoms, 3×3×3 k-mesh, with a search for the band edges over many further k-points): 18 s on 16 vCPUs (Intel Xeon).", "Together these used 11 vCPU-minutes."]}}